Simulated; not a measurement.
{"formula": "Ag2In2Se3S", "space_group": "C2", "property": "point defect", "of": {"defect": "F on S's site"}, "method": {"name": "HSE06 supercell at one k-point, with the atoms held where r²SCAN+rVV10 left them after a search in PBEsol, and corrected for its size", "program": "VASP 6.6.1, with our DFT code for the band gap and the permittivities, and pydefect 0.10.1 for the correction", "known_error": "Twenty donors' levels were 0.13 eV from measured ones on average, but the eight deeper than 0.1 eV were 0.3 off and the worst 1.2."}, "notes": ["Charges from +1 to −1 were calculated, in a supercell of 48 atoms whose images lie 11.3 Å apart. There, at one mean-value k-point, away from Γ, VASP relaxed nine defect structures with PBEsol, and then, with r²SCAN+rVV10, the best at each charge that the defect held. A relaxation stops, often at its first step in the second functional, once it is predicted to gain under 4 meV more in the first or 8 meV in the second, and that gain is counted. One that runs out of steps may have up to 50 meV left. The size correction (after Kumagai and Oba) uses a static permittivity of 10.5 to 11.5 by axis.", "Only the nearest neighbours are listed, so longer bonds may be left out.", "A shallow level's depth isn't the hybrid's own, since the model takes its mass and permittivity from the study in r²SCAN.", "The remaining notes are on the crystal's structure and ground state.", "r²SCAN+rVV10 puts Cu's and Ag's filled d levels too high, so such a compound's gap is typically 0.6 to 1.1 eV too narrow, and can close."], "structure": {"cell": {"a": 13.032, "b": 6.131, "c": 5.966, "beta": 117.44}, "sites": [["Ag", "4c", 0.1118, 0, 0.8065], ["In", "4c", 0.1266, 0.5084, 0.3721], ["Se", "2a", 0, 0.7637, 0], ["Se", "4c", 0.2403, 0.2386, 0.2365], ["S", "2b", 0, 0.292, 0.5]], "relaxed_in": "r²SCAN+rVV10", "starting_structure": "a calculated one, made by putting other elements into a structure from the Materials Project or the Crystallography Open Database and relaxing it with the learned potential PET-OMat"}, "values": {"host_band_gap_eV": 1.17, "stable_charges": [1, 0], "transition_levels": [{"charges": "+1/0", "above_valence_band_eV": 1.15, "below_conduction_band_eV": 0.01, "kind": "shallow donor"}]}, "ground_state": {"method": "r²SCAN+rVV10", "program": "our DFT code", "energy_above_hull_meV_per_atom": 2, "magnetic_order": "none"}, "notes_on_the_results": {"notes": ["VASP then ran HSE06 on three of the defect's structures and on the perfect cell, with the atoms held. Those are the states that were stable in r²SCAN or might become so, and the hybrid hasn't tested any other charge. The valence-band top is the perfect cell's highest level, moved by r²SCAN's step from its k-point to the true top, and the gap of 1.2 eV is HSE06's by our DFT code.", "As the Fermi level rises through the gap, the defect's charge goes from +1 to 0. (+1/0) is shallow: no deeper state of its electron was found, and a hydrogen-like model with a calculated band mass of 0.12 free-electron masses binds it by roughly 0.013 eV. No negative state was found to be stable in the gap (though the crossing (+1/−1) lies only 0.16 eV inside the conduction band).", "Counting from the valence-band top, the study from r²SCAN+rVV10's energies, in the same gap, has (+1/−1) at 1.11 eV.", "At a charge of +1, it has 2 In at 2.16 Å, where S had 2 Ag at 2.49 Å and 2 In at 2.50 Å (of which 2 Ag are now 3.81 Å away), and lies 0.7 Å off the site, and 2 Ag atoms have moved 0.8 Å away from the defect's site."]}, "run_times": {"this_property": ["Our DFT code, r²SCAN single point, 2 runs (8 atoms): 6 s (50 k-points) and 24 s (200 k-points) on 4 vCPUs (AMD EPYC).", "Our DFT code, r²SCAN single point with band energies (8 atoms, 135 k-points, bands at 179 k-points): 15 s on 16 vCPUs (AMD EPYC).", "Our DFT code, r²SCAN single point with band energies, 2 runs (8 atoms): 18 s (135 k-points, bands at 5 k-points) and 23 s (5×5×5 k-mesh, bands at 4 k-points) on 4 vCPUs (AMD EPYC).", "Our DFT code, HSE06 single point (8 atoms, 75 k-points): 78 s on 16 vCPUs (AMD EPYC).", "Our DFT code, r²SCAN DFPT Γ-point phonons, permittivity and Born charges with their ground state (8 atoms, 200 k-points, further k-points of its own for the field's response): 2.3 min on 16 vCPUs (AMD EPYC).", "pydefect, finite-size charge corrections, 11 runs: 2 to 4 s each on 4 vCPUs (AMD EPYC), summing to 32 s.", "Its runs, timed or not, include those on the perfect crystal, and the semilocal search for the defect's structures."]}}